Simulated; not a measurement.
{"formula": "CaP", "space_group": "P-6m2", "property": "relaxed structure and formation energy", "method": {"name": "r²SCAN", "program": "dft", "known_error": "On compounds other than oxides and halides in our tests, it missed measured formation enthalpies by 0.06 eV per atom and volumes by 1.6% on average. Its competing phases and elements may have used any of our builds. Put on one zero, their energies agreed within 0.13 meV per atom in nine of ten, but about one magnetic run in fifty ended in another state."}, "notes": ["A learned potential took the relaxation's first steps, and DFT finished it. No distortion of lower symmetry was looked for, except any that an order of spins or orbitals brings, so the crystal may be unstable against one.", "The hull is built from a list of measured and predicted phases of these elements, in the same method. Most of those were relaxed by a learned potential and then loosely by DFT, which in a few left the potential's cell as it was.", "A label such as Ca1 counts that element's sites, in the structure's order.", "The formation energy is relative to fcc Ca and black P (measured enthalpies usually start from red P or else from white P, which lies higher)."], "caution": "Some of these results are doubtful; see the notes after them.", "structure": {"cell": {"a": 4.469, "c": 5.609}, "sites": [["Ca", "1a", 0, 0, 0], ["Ca", "1d", "1/3", "2/3", 0.5], ["P", "2i", "2/3", "1/3", 0.2093]], "relaxed_in": "r²SCAN", "before_relaxation": {"source": "a calculated one from the Alexandria database", "space_group": "P-6m2", "cell": {"a": 4.482, "c": 5.582}, "sites": [["Ca", "1a", 0, 0, 0], ["Ca", "1d", "1/3", "2/3", 0.5], ["P", "2i", "2/3", "1/3", 0.2124]]}}, "values": {"formation_energy_eV_per_atom": -1.242, "energy_above_hull_meV_per_atom": 42, "cohesive_energy_eV_per_atom": 3.98, "band_gap_eV": 0.57, "gap_is_direct": false, "least_direct_gap_eV": 1.51, "density_g_per_cm3": 2.43, "volume_Å3_per_atom": 24.26, "magnetic_order": "none", "dimensions_of_bonding": 3, "is_polar": false, "nearest_neighbours_Å": {"P–P": 2.35, "Ca–P": 2.83}, "neighbours": {"Ca1": "6 P at 2.83 Å", "Ca2": "6 P at 3.05 Å [distorted CaP₆ trigonal prism]", "P": "1 P at 2.35 Å and 6 Ca (3 at 2.83 and 3 at 3.05 Å)"}, "shortest_distances_of_other_pairs_Å": {"Ca–Ca": 3.81}, "lowest_mixture_of_other_formulas": [{"formula": "Ca5P4", "space_group": "Cmce", "share_of_atoms": 0.675, "formation_energy_eV_per_atom": -1.329, "structure_is_by_analogy": true}, {"formula": "Ca5P8", "space_group": "C2/m", "share_of_atoms": 0.325, "formation_energy_eV_per_atom": -1.081, "structure_is_from": "the Materials Project"}], "energy_above_that_mixture_meV_per_atom": 7}, "notes_on_the_results": {"notes": ["With a gap as narrow as this crystal's, r²SCAN can put the wrong valley lowest, as it does in Ge.", "Through its 6 P, each Ca shares edges with 12 Ca, and corners with 6 Ca (Ca–P–Ca 172°).", "The crystal lies 42 meV per atom above another structure of this formula, one from the Materials Project in space group P-62m. That structure has a formation energy of −1.283 eV per atom and 24.1 Å³ per atom, and is listed with 12 atoms in its primitive cell. On its own mesh of k-points, that structure's gap is 0.8 eV in r²SCAN (a full calculation, which looks between those k-points, may find it up to 1 eV narrower, or closed). The Materials Project or the COD lists a sample in that space group.", "No moments survive from a start with parallel spins.", "The band gap is indirect, from Γ to A. The least direct gap lies at A.", "At its size, the gap in r²SCAN is typically 20 to 40% too narrow, by our tests, and can be under half the real one."]}, "run_times": {"relaxation_and_ground_state": ["The learned potential PET-MAD, first guess at the structure, which DFT may not use (4 atoms): 8 s on 4 vCPUs (AMD EPYC).", "r²SCAN single point, 2 runs (4 atoms): 5 s (567 k-points) and 6 s (100 k-points, spin-polarised) on 4 vCPUs (AMD EPYC).", "r²SCAN relaxation (4 atoms, 294 k-points, 5 steps): 7 s on 4 vCPUs (AMD EPYC).", "r²SCAN single point with band energies, 2 runs (4 atoms, 294 k-points): 5 s (bands at 6 k-points) and 8 s (bands at 115 k-points) on 4 vCPUs (AMD EPYC).", "Together these used 2.6 vCPU-minutes."]}}